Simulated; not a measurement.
{"formula": "NaVOF4·H2O", "space_group": "Pna2_1", "property": "Bader charges", "method": {"name": "r²SCAN, with Bader's analysis of the density", "program": "our DFT code", "known_error": "In our tests on over 100 crystals, our DFT code's and VASP's mean charges of an element differed by 0.01 e in the median, and by about 0.3 e at most, in perchlorates, where our DFT code's match a calculation with all the electrons."}, "notes": ["Sites are numbered by element in the order of the structure's list, and are given only where an element's atoms differ by 0.05 e or more.", "A Bader charge is not an oxidation state: in a salt it's usually smaller, and in an alloy it also counts how the atoms share the space.", "Our own script averages the atoms' charges, and gives any maximum of the density on a bond between two like atoms of a non-metal or metalloid to those atoms.", "The remaining notes are on the crystal's structure and ground state.", "In a chromate or an alkali metal's vanadate, the gap in r²SCAN can be too wide, as four were by 15 to 23% in our tests."], "caution": "The crystal's structure or ground state is in some doubt; see the notes after the results.", "values": {"mean_charges_e": {"Na": 0.91, "V": 2.46, "O": -0.96, "H": 0.63, "F": -0.68}, "charges_of_unlike_sites_e": {"O1": -0.7, "O2": -1.22}, "mean_basin_volumes_Å3": {"Na": 8.1, "V": 6.3, "O": 17.0, "H": 2.3, "F": 15.4}}, "structure": {"cell": {"a": 9.811, "b": 9.533, "c": 4.893}, "sites": [["Na", "4a", 0.1246, 0.0956, 0], ["V", "4a", 0.111, 0.7278, 0.0337], ["O", "4a", 0.0156, 0.6156, 0.1709], ["O", "4a", 0.251, 0.9034, 0.8175], ["H", "4a", 0.1559, 0.403, 0.3828], ["H", "4a", 0.2561, 0.8879, 0.6218], ["F", "4a", -0.0196, 0.2421, 0.2185], ["F", "4a", 0.0317, 0.8917, 0.1588], ["F", "4a", 0.2294, 0.6145, 0.8577], ["F", "4a", 0.2596, 0.2577, 0.7954]], "relaxed_in": "r²SCAN", "starting_structure": "a measured one from the Crystallography Open Database"}, "ground_state": {"method": "r²SCAN", "program": "our DFT code", "energy_above_hull_meV_per_atom": 0, "magnetic_order": "none"}, "notes_on_the_results": {"notes": ["The remaining notes are on the crystal's structure and ground state.", "The crystal's relaxation moved far from the starting structure."]}, "run_times": {"this_property": ["Our DFT code, r²SCAN single point with Bader charges (40 atoms, 90 k-points): 28 s on 16 vCPUs (AMD EPYC)."]}}